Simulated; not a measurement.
{"formula": "CdZnTe2", "space_group": "P-4m2", "property": "Bader charges", "method": {"name": "r²SCAN+rVV10, with Bader's analysis of the density", "program": "our DFT code", "known_error": "In our tests on over 100 crystals, our DFT code's and VASP's mean charges of an element differed by 0.01 e in the median, and by about 0.3 e at most, in perchlorates, where our DFT code's match a calculation with all the electrons."}, "notes": ["A Bader charge is not an oxidation state: in a salt it's usually smaller, and in an alloy it also counts how the atoms share the space.", "Our own script averages the atoms' charges, and gives any maximum of the density on a bond between two like atoms of a non-metal or metalloid to those atoms.", "The values leave out spin–orbit coupling.", "The remaining notes are on the crystal's structure and ground state.", "The gap in r²SCAN+rVV10 is typically 20 to 30% too narrow, by our tests.", "With spin–orbit coupling a gap in r²SCAN+rVV10 is usually too narrow, so it needn't be nearer the real one than the gap without."], "values": {"mean_charges_e": {"Cd": 0.59, "Zn": 0.61, "Te": -0.6}, "mean_basin_volumes_Å3": {"Cd": 24.1, "Zn": 17.2, "Te": 41.8}}, "structure": {"cell": {"a": 4.436, "c": 6.346}, "sites": [["Cd", "1a", 0, 0, 0], ["Zn", "1c", 0.5, 0.5, 0.5], ["Te", "2g", 0, 0.5, 0.2705]], "relaxed_in": "r²SCAN+rVV10", "starting_structure": "a calculated one from the Open Quantum Materials Database"}, "ground_state": {"method": "r²SCAN+rVV10", "program": "our DFT code", "energy_above_hull_meV_per_atom": 12, "magnetic_order": "none"}, "notes_on_the_results": {"notes": ["The remaining notes are on the crystal's structure and ground state.", "Another structure of this formula, one from the Materials Project in space group I-42d, lies 8 meV per atom below the crystal."]}, "run_times": {"this_property": ["Our DFT code, r²SCAN+rVV10 single point with Bader charges (4 atoms, 294 k-points): 8 s on 4 vCPUs (AMD EPYC)."]}}